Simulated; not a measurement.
{"material": "amorphous SiO₂/largely crystalline HfO₂ with an oxide layer of 75% Ta and 25% Al", "family": "dipole layers between amorphous silica and largely crystalline hafnia", "design": {"dopant": "Al", "codopant": "Ta", "share": 75}, "added_cations_1e14_per_cm2": {"Al": 1.81, "Ta": 5.44}, "method": "Learned potentials made this structure. NEP89 quenched the two films, and PET-MAD relaxed them, and then, with every mass set to 25 u, melted the middle of the stack at 5000 K, held it at 3200 K for 4.5 ps, cooled it to 1400 K in 9 ps and then to 100 K, and relaxed it. r²SCAN at 500 eV (PAW, Γ point, dipole correction) then relaxed it for up to 12 steps, towards 0.12 eV/Å. Atoms tagged 0 stayed where the potentials put them, and those tagged 2 moved as one body. The undoped stacks' and crystalline oxides' values were calculated beforehand in the DFT code, with the same PAW files. A threshold shift is the vacuum step of a blank, which is the same stack with a layer of HfO₂, less this stack's.", "check_against_measurements": "This method missed its check: for six elements, differences between mean shifts were 0.32 V off, where 0.25 was allowed and predicting no change gives 0.44. That supports a large change's direction, and not its size. The other quantities are unchecked. Measured with Al alone, in other stacks: +40 mV for each 10¹⁴/cm² (Suarez-Segovia et al., IEEE Electron Device Letters), and +0.12 V for 0.56 nm of its oxide (Zheng et al., IEEE Transactions on Electron Devices, 2022).", "limits": "There is no silicon channel, gate metal or fixed charge, and the layer was put at the interface by hand. The potentials have no explicit long-range electrostatics. PET-MAD's energies favour large dipoles more than r²SCAN's do, so it probably exaggerates differences between layers. The slab's free faces can set its gap. The melt's height is fixed by an assumed volume for each oxide, which the added thickness mostly repeats.", "note": "This is one small glass. Its step scatters from glass to glass by 0.6 to 1.2 V, depending on the layer, so only the mean of many is a prediction. A state's shares are as the DFT code divides it among the atoms, and another division would give other shares.", "zero_of_the_shifts": "The blank only adds HfO₂ to HfO₂, which should shift nothing, yet its vacuum step lies 0.26 ± 0.05 V from that of the stack with no layer, for an unknown cause. So the zero of these shifts is unsure by about that much, and those from the blank were mostly more negative than the measured ones.", "threshold_shift_of_all_cells_V": {"mean": 0.017, "standard_error": 0.079, "cells": 126, "mean_from_the_stack_with_no_layer": 0.278}, "r2SCAN": {"vacuum_step_hafnia_less_silica_eV": -0.11, "slab_gap_eV": 3.356, "highest_filled_state_shares": {"O": 0.95, "Si": 0.0, "Hf": 0.05, "Al": 0.0, "Ta": 0.0}, "lowest_empty_state_shares": {"O": 0.33, "Si": 0.01, "Hf": 0.02, "Al": 0.0, "Ta": 0.63}, "threshold_shift_V": -1.719, "largest_force_left_eV_per_angstrom": 0.057, "dopants": {"Al": {"effective_coordination_number": 4.41, "oxygen_bond_angstrom": 1.809, "share_of_its_oxygens_on_Si": 0.12, "share_of_its_oxygens_on_Hf": 0.62}, "Ta": {"effective_coordination_number": 4.94, "oxygen_bond_angstrom": 1.932, "share_of_its_oxygens_on_Si": 0.38, "share_of_its_oxygens_on_Hf": 0.46}}, "Si_O_Si_bridges": 42, "oxygens_on_one_Si": 12, "O_O_bonds": 0}, "structure_from_the_learned_potentials": {"cell_angstrom": [10.5, 10.5, 29.0], "elements": "O O Si O O Si O O O O Si Si O Si O O Si Si Si O Si O O O Si Si O O O O Si Si O O O O Si O O O O O Si O Si Si O Si O O O O Si O O O O O O O O Si O Si Si Si O O Si O O O O O Hf O O O O O O Hf Hf Hf Hf O Hf Hf O O O O O O O Hf O Hf O O O O O O Hf O Hf Hf O O Hf O Hf O O O O O Hf Hf Hf O O Hf O O O Hf O O O Hf Hf O O Hf O O O O Hf Hf O O O Al O O Ta Ta O Ta O O O Ta O Ta O O O Al O O O O O Ta O O", "tags": "10011100110111100111001010010100011010000001010000110001011001111111010121122121211112211111222221211221122211222122111111112222111221221211222211111111111111111111111111", "positions_angstrom": [[8.572, 6.116, 12.711], [4.109, 6.675, 7.2], [1.584, 4.051, 7.723], [8.93, 8.619, 11.583], [6.573, 3.957, 13.272], [1.082, 5.503, 10.633], [2.352, 7.379, 5.447], [8.678, 5.124, 7.34], [4.17, 1.284, 10.258], [8.772, 3.207, 9.417], [1.629, 8.667, 6.167], [7.082, 5.416, 12.69], [10.417, 2.011, 13.81], [1.462, 9.564, 9.008], [8.906, 1.443, 15.923], [1.655, 8.47, 7.793], [7.398, 9.168, 8.256], [4.656, 6.198, 14.207], [9.171, 9.838, 10.529], [2.145, 6.721, 10.918], [3.836, 0.393, 6.025], [2.869, 3.189, 7.255], [3.905, 8.591, 12.137], [0.127, 3.354, 7.559], [3.561, 7.083, 11.626], [7.943, 5.652, 5.976], [7.91, 9.407, 5.156], [10.168, 6.382, 10.591], [6.96, 10.434, 7.336], [1.68, 0.706, 8.71], [5.672, 6.67, 7.62], [6.789, 10.482, 5.715], [5.194, 10.15, 5.475], [0.065, 9.422, 9.782], [4.306, 7.358, 15.263], [5.534, 3.272, 6.381], [9.553, 7.145, 11.898], [0.074, 8.82, 5.679], [6.182, 8.06, 8.315], [6.534, 6.389, 6.288], [7.602, 4.289, 5.104], [2.514, 9.981, 5.773], [3.943, 3.288, 6.026], [2.97, 9.553, 9.733], [9.007, 8.393, 5.882], [9.991, 0.896, 14.916], [3.984, 0.674, 7.63], [2.973, 6.073, 6.194], [8.116, 2.613, 7.007], [3.692, 1.853, 5.271], [8.963, 3.288, 12.026], [1.526, 4.594, 9.335], [9.042, 3.619, 7.854], [3.614, 4.779, 5.371], [7.008, 1.477, 5.071], [4.636, 6.548, 10.535], [8.846, 6.849, 5.329], [1.621, 10.155, 12.594], [6.797, 2.095, 10.84], [8.65, 8.45, 7.48], [5.913, 5.393, 8.588], [3.298, 0.552, 9.072], [9.18, 0.91, 10.938], [8.434, 2.389, 10.796], [5.21, 2.349, 11.05], [5.527, 5.264, 10.161], [6.84, 5.357, 11.088], [4.817, 3.825, 10.502], [7.038, 2.917, 5.841], [7.814, 9.723, 9.666], [1.665, 5.462, 6.945], [0.856, 4.555, 11.94], [0.574, 5.986, 23.923], [8.681, 3.688, 17.952], [2.585, 4.283, 19.781], [8.214, 7.727, 21.914], [5.494, 0.731, 22.109], [6.211, 1.198, 14.916], [8.259, 2.475, 23.869], [4.093, 9.523, 20.259], [0.569, 2.486, 23.928], [2.789, 0.902, 16.406], [2.933, 7.841, 19.81], [0.163, 6.241, 18.59], [5.291, 5.667, 18.423], [0.567, 9.488, 23.929], [6.967, 4.226, 23.496], [7.997, 7.758, 19.856], [9.383, 9.504, 20.358], [1.45, 0.605, 18.157], [6.917, 9.364, 19.622], [6.889, 6.048, 19.647], [8.215, 4.224, 21.911], [8.259, 9.472, 23.874], [5.494, 4.231, 22.106], [1.716, 7.737, 23.5], [0.244, 0.734, 22.112], [2.903, 0.709, 19.766], [2.964, 7.742, 21.913], [4.142, 2.47, 20.261], [9.365, 2.591, 20.201], [8.214, 0.723, 21.916], [5.494, 7.734, 22.108], [9.4, 5.95, 20.178], [3.577, 10.469, 12.687], [0.242, 7.736, 22.113], [4.379, 2.482, 22.395], [6.965, 7.727, 23.499], [1.58, 2.704, 16.776], [3.239, 9.535, 16.934], [1.714, 0.736, 23.503], [8.264, 5.971, 23.869], [9.63, 2.481, 22.398], [6.785, 2.234, 20.255], [5.818, 2.48, 23.923], [3.01, 9.488, 23.874], [3.565, 4.409, 17.973], [0.912, 0.279, 15.443], [7.773, 3.984, 19.845], [0.164, 9.53, 18.759], [0.191, 2.381, 18.55], [0.802, 4.326, 18.617], [4.057, 7.312, 18.086], [7.891, 0.588, 19.743], [2.965, 4.234, 21.91], [3.015, 5.986, 23.864], [3.012, 2.489, 23.872], [9.632, 5.98, 22.397], [9.373, 7.943, 18.392], [6.74, 1.229, 17.977], [4.199, 5.9, 20.23], [9.628, 9.483, 22.4], [6.963, 0.726, 23.5], [9.449, 0.661, 18.424], [5.821, 5.98, 23.92], [4.382, 5.983, 22.392], [6.033, 3.84, 18.649], [0.244, 4.231, 22.112], [1.71, 6.168, 19.989], [1.602, 9.463, 20.119], [1.719, 4.234, 23.498], [4.377, 9.484, 22.399], [5.817, 9.479, 23.927], [2.965, 0.74, 21.917], [3.626, 6.159, 12.962], [5.421, 2.191, 18.928], [6.772, 3.324, 15.92], [4.428, 4.746, 14.947], [2.933, 7.768, 16.534], [8.236, 4.804, 16.455], [9.52, 10.011, 14.128], [5.509, 2.862, 14.501], [1.62, 2.395, 19.959], [2.163, 5.914, 16.43], [3.494, 0.12, 14.524], [10.296, 3.825, 13.405], [1.399, 4.152, 14.524], [2.582, 4.141, 16.011], [6.78, 5.88, 16.883], [9.69, 5.862, 16.826], [4.743, 1.954, 12.596], [7.229, 1.599, 16.356], [9.029, 4.396, 14.682], [4.001, 1.323, 18.087], [1.583, 8.224, 15.184], [0.204, 7.553, 12.987], [3.834, 2.542, 15.511], [0.702, 9.144, 13.88], [6.15, 6.414, 13.586], [1.456, 7.898, 18.087]]}, "structure_after_r2SCAN": {"cell_angstrom": [10.5, 10.5, 29.0], "elements": "O O Si O O Si O O O O Si Si O Si O O Si Si Si O Si O O O Si Si O O O O Si Si O O O O Si O O O O O Si O Si Si O Si O O O O Si O O O O O O O O Si O Si Si Si O O Si O O O O O Hf O O O O O O Hf Hf Hf Hf O Hf Hf O O O O O O O Hf O Hf O O O O O O Hf O Hf Hf O O Hf O Hf O O O O O Hf Hf Hf O O Hf O O O Hf O O O Hf Hf O O Hf O O O O Hf Hf O O O Al O O Ta Ta O Ta O O O Ta O Ta O O O Al O O O O O Ta O O", "tags": "10011100110111100111001010010100011010000001010000110001011001111111010121122121211112211111222221211221122211222122111111112222111221221211222211111111111111111111111111", "positions_angstrom": [[8.783, 5.986, 12.642], [4.109, 6.675, 7.2], [1.584, 4.051, 7.723], [9.0, 8.487, 11.543], [6.899, 3.774, 13.166], [1.256, 5.468, 10.598], [2.352, 7.379, 5.447], [8.678, 5.124, 7.34], [4.321, 1.169, 10.248], [8.835, 3.163, 9.397], [1.629, 8.667, 6.167], [7.344, 5.224, 12.549], [10.825, 1.788, 13.638], [1.53, 9.516, 9.048], [9.314, 1.314, 15.77], [1.655, 8.47, 7.793], [7.398, 9.168, 8.256], [4.907, 5.998, 14.065], [9.237, 9.732, 10.525], [2.346, 6.665, 10.835], [3.836, 0.393, 6.025], [2.869, 3.189, 7.255], [4.146, 8.461, 12.067], [0.127, 3.354, 7.559], [3.734, 6.962, 11.623], [7.943, 5.652, 5.976], [7.91, 9.407, 5.156], [10.343, 6.318, 10.537], [6.96, 10.434, 7.336], [1.744, 0.67, 8.829], [5.672, 6.67, 7.62], [6.789, 10.482, 5.715], [5.194, 10.15, 5.475], [0.132, 9.309, 9.788], [4.738, 7.155, 15.152], [5.534, 3.272, 6.381], [9.722, 7.058, 11.857], [0.074, 8.82, 5.679], [6.182, 8.06, 8.315], [6.534, 6.389, 6.288], [7.602, 4.289, 5.104], [2.514, 9.981, 5.773], [3.943, 3.288, 6.026], [3.079, 9.459, 9.691], [9.007, 8.393, 5.882], [10.373, 0.707, 14.774], [3.984, 0.674, 7.63], [2.973, 6.073, 6.194], [8.116, 2.613, 7.007], [3.692, 1.853, 5.271], [9.236, 3.156, 11.966], [1.636, 4.542, 9.307], [9.042, 3.619, 7.854], [3.614, 4.779, 5.371], [7.008, 1.477, 5.071], [4.866, 6.418, 10.62], [8.846, 6.849, 5.329], [1.9, 10.009, 12.467], [6.966, 1.981, 10.784], [8.65, 8.45, 7.48], [5.913, 5.393, 8.588], [3.374, 0.484, 9.096], [9.31, 0.808, 10.89], [8.6, 2.299, 10.769], [5.392, 2.241, 11.01], [5.7, 5.143, 10.159], [7.104, 5.135, 10.943], [4.968, 3.71, 10.48], [7.038, 2.917, 5.841], [7.864, 9.671, 9.669], [1.665, 5.462, 6.945], [1.124, 4.487, 11.878], [1.114, 5.682, 23.745], [9.135, 3.413, 17.813], [3.079, 3.999, 19.628], [8.755, 7.424, 21.736], [6.034, 0.428, 21.931], [6.616, 0.979, 14.743], [8.799, 2.172, 23.69], [4.612, 9.227, 20.069], [1.109, 2.182, 23.75], [3.219, 0.664, 16.295], [3.437, 7.566, 19.65], [0.675, 5.958, 18.414], [5.775, 5.396, 18.261], [1.107, 9.185, 23.751], [7.507, 3.923, 23.318], [8.518, 7.462, 19.682], [9.898, 9.213, 20.178], [1.942, 0.331, 18.014], [7.438, 9.065, 19.44], [7.392, 5.767, 19.467], [8.755, 3.921, 21.732], [8.799, 9.168, 23.696], [6.034, 3.928, 21.928], [2.257, 7.434, 23.322], [0.784, 0.43, 21.934], [3.416, 0.417, 19.607], [3.505, 7.439, 21.735], [4.662, 2.166, 20.093], [9.868, 2.301, 20.034], [8.755, 0.42, 21.738], [6.034, 7.431, 21.93], [9.916, 5.663, 19.994], [3.844, 10.337, 12.554], [0.782, 7.433, 21.935], [4.919, 2.179, 22.217], [7.505, 7.424, 23.321], [1.987, 2.427, 16.615], [3.713, 9.3, 16.791], [2.255, 0.433, 23.325], [8.804, 5.668, 23.691], [10.17, 2.177, 22.219], [7.293, 1.939, 20.079], [6.358, 2.176, 23.745], [3.55, 9.184, 23.695], [4.017, 4.133, 17.781], [1.266, 0.042, 15.331], [8.251, 3.7, 19.701], [0.658, 9.252, 18.595], [0.68, 2.1, 18.413], [1.296, 4.04, 18.456], [4.519, 7.022, 17.919], [8.395, 0.293, 19.567], [3.506, 3.931, 21.732], [3.555, 5.683, 23.686], [3.552, 2.186, 23.694], [10.172, 5.677, 22.219], [9.884, 7.657, 18.214], [7.199, 0.937, 17.808], [4.711, 5.584, 20.053], [10.168, 9.18, 22.222], [7.504, 0.423, 23.322], [9.935, 0.373, 18.232], [6.362, 5.677, 23.742], [4.922, 5.68, 22.213], [6.499, 3.569, 18.491], [0.784, 3.928, 21.934], [2.219, 5.886, 19.81], [2.113, 9.181, 19.949], [2.26, 3.93, 23.32], [4.918, 9.18, 22.22], [6.357, 9.176, 23.748], [3.505, 0.437, 21.738], [3.722, 6.044, 12.959], [5.919, 1.908, 18.762], [7.151, 3.095, 15.806], [4.751, 4.532, 14.789], [3.355, 7.547, 16.406], [8.672, 4.549, 16.348], [9.863, 9.838, 14.004], [5.886, 2.649, 14.404], [2.132, 2.11, 19.799], [2.564, 5.684, 16.306], [3.805, -0.069, 14.386], [10.67, 3.62, 13.319], [1.758, 3.92, 14.428], [2.988, 3.91, 15.914], [7.237, 5.66, 16.718], [10.145, 5.577, 16.676], [4.986, 1.825, 12.55], [7.633, 1.36, 16.192], [9.395, 4.193, 14.548], [4.484, 1.072, 17.914], [2.02, 8.001, 15.027], [0.413, 7.459, 12.886], [4.242, 2.316, 15.414], [1.066, 8.984, 13.806], [6.322, 6.222, 13.315], [1.94, 7.641, 17.935]]}, "run_times": ["melt and quench of 2 cells with the learned potential PET-MAD, 64 runs (170 atoms): 2,696 to 5,265 s each on 4 vCPUs (AMD EPYC, Intel Xeon).", "r²SCAN relaxation, 128 runs (170 atoms): 122 to 1,030 s each on 16 vCPUs (AMD EPYC, Intel Xeon).", "HSE06 single point, 4 runs (170 atoms): 577 to 1,175 s each on 16 vCPUs (Intel Xeon)."]}